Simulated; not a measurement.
{"formula": "Pd2Pt3Ag", "space_group": "P4/mmm", "property": "magnetic ground state among collinear orders", "method": {"name": "r²SCAN", "program": "dft", "known_error": "On metals with no moment on V to Ni or in an f shell in our tests, it told rightly whether a magnet has a net moment or is an antiferromagnet in 4 of 7, gave moments to 7 of 18 that have no magnetic order, and made weak magnets' moments several times too large. Its competing phases and elements may have used any of our builds. Put on one zero, their energies agreed within 0.13 meV per atom in nine of ten, but about one magnetic run in fifty ended in another state."}, "notes": ["The moments are spins alone, and a site's is that within a sphere whose radius is about 0.4 of its atom's shortest bond.", "A label such as Pt1 counts that element's sites, in the structure's order.", "The values with spin–orbit coupling rest on a further run, with no atom moved and the spins started along c. All the others leave it out.", "The magnetic orders were compared without spin–orbit coupling, which is strong on Pt, and can change which is lowest."], "caution": "Some of these results are doubtful; see the notes after them.", "values": {"magnetic_order": "ferromagnetic", "kind_of_order_is_decided_in_this_method": false, "net_moment_μB_per_formula_unit": 1.39, "magnetisation_T": 0.17, "site_moments_μB": {"Pd": 0.32, "Pt1": 0.41, "Pt2": 0.19}, "spin_polarisation_at_fermi_level_percent": -22, "with_spin_orbit": {"sizes_of_spin_moments_μB": {"Pd": 0.17, "Pt": {"from": 0.1, "to": 0.21}}, "net_spin_moment_μB_per_formula_unit": 0.75}, "without_it_on_the_same_k_points": {"sizes_of_spin_moments_μB": {"Pd": 0.36, "Pt": {"from": 0.22, "to": 0.42}}, "net_spin_moment_μB_per_formula_unit": 1.54}, "list_of_orders": [{"order": "parallel spins", "energy_meV_per_magnetic_atom": 0}, {"order": "another order (0.3 μB on only 1/3 of the Pt)", "energy_meV_per_magnetic_atom": 1.2}, {"order": "no moments", "energy_meV_per_magnetic_atom": 2.8}]}, "structure": {"cell": {"a": 2.768, "c": 12.099}, "sites": [["Pd", "2g", 0, 0, 0.1626], ["Pt", "1c", 0.5, 0.5, 0], ["Pt", "2h", 0.5, 0.5, 0.3249], ["Ag", "1b", 0, 0, 0.5]], "relaxed_in": "r²SCAN", "starting_structure": "a calculated one from the Alexandria database"}, "ground_state": {"method": "r²SCAN", "program": "dft", "energy_above_hull_meV_per_atom": 38}, "notes_on_the_results": {"notes": ["By their coarse meshes of k-points, the list's energies can be several meV off.", "The polarisation is averaged over about 0.1 eV, and is negative since it favours the minority spin.", "The magnetic order is undecided, since the lowest states are too close to rank with confidence. One of them has opposed spins and no net moment, and the values are for another. DFT often gives a metal weak moments that the real one lacks, so this one's may not be real.", "This is the lowest state found from 31 collinear starts. The list's distances and energies, per magnetic atom, are from rougher runs with fewer k-points, on the structure relaxed from parallel spins. With the two compared states relaxed and with the full k-points, the best other state lies 2.0 meV per magnetic atom higher. The atoms that count as magnetic here are all of the Pd and 1/3 of the Pt.", "Spin–orbit coupling takes the ground state's density of states at the Fermi level from 1.13 to 1.39 per eV per atom. So large a change may come from a sharp peak, and is then unreliable."]}}